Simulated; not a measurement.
{"formula": "InTe", "space_group": "R3m", "property": "point defect", "of": {"defect": "Sb on Te's site", "site": ["Te", "3a", 0, 0, 0.4894]}, "method": {"name": "HSE06 supercell at one k-point, with the atoms held where r²SCAN+rVV10 left them after a search in PBEsol, and corrected for its size", "program": "VASP 6.6.1, with our DFT code for the band gap and the permittivities, and pydefect 0.10.1 for the correction"}, "notes": ["Only the nearest neighbours are listed, so longer bonds may be left out.", "A shallow level's depth isn't the hybrid's own, since the model takes its mass and permittivity from the study in r²SCAN.", "The remaining notes are on the crystal's structure and ground state.", "Without spin–orbit coupling, a narrow gap in r²SCAN+rVV10 of a compound of Sb, Te, Hg or Tl can be too wide as well as too narrow."], "caution": "Some of these results are doubtful; see the notes after them.", "values": {"host_band_gap_eV": 1.02, "stable_charges": [0, -1], "transition_levels": [{"charges": "0/-1", "above_valence_band_eV": 0.03, "below_conduction_band_eV": 0.99, "kind": "shallow acceptor"}]}, "structure": {"cell": {"a": 4.312, "c": 26.659}, "sites": [["In", "3a", 0, 0, 0], ["In", "3a", 0, 0, 0.1042], ["Te", "3a", 0, 0, 0.2816], ["Te", "3a", 0, 0, 0.4894]], "relaxed_in": "r²SCAN+rVV10", "starting_structure": "a calculated one from the Open Quantum Materials Database"}, "ground_state": {"method": "r²SCAN+rVV10", "program": "our DFT code", "energy_above_hull_meV_per_atom": 0, "magnetic_order": "none"}, "notes_on_the_results": {"notes": ["Charges from +1 to −1 were calculated, in a supercell of 48 atoms whose images lie 12.6 Å apart. There, at one mean-value k-point, away from Γ, VASP relaxed nine defect structures with PBEsol, and then, with r²SCAN+rVV10, the best at each charge that the defect held. A relaxation stops, often at its first step in the second functional, once it is predicted to gain under 4 meV more in the first or 8 meV in the second, and that gain is counted. One that runs out of steps may have up to 50 meV left. The size correction (after Kumagai and Oba) uses a static permittivity of 8.7 to 11.7 by axis. Of two sites it is on the one that is lowest at a charge of −1, by 0.03 eV in PBEsol. Its other charges were started only there, and on another site its levels may differ.", "VASP then ran HSE06 on two of the defect's structures and on the perfect cell, with the atoms held. Those are the states that were stable in r²SCAN or might become so, and the hybrid hasn't tested any other charge. The valence-band top is the perfect cell's highest level, moved by r²SCAN's step from its k-point to the true top, and the gap of 1.0 eV is HSE06's by our DFT code. These values leave out spin–orbit coupling, which narrows the ground state's gap by 0.10 eV.", "As the Fermi level rises through the gap, the defect's charge goes from 0 to −1. (0/−1) is shallow: no deeper state of its hole was found, and a hydrogen-like model with a calculated band mass of 0.23 free-electron masses binds it by roughly 0.028 eV. No positive state was found to be stable in the gap.", "Counting from the valence-band top, the study from r²SCAN+rVV10's energies, in the same gap, has (0/−1) shallow, about 0.028 eV from the valence-band top by a hydrogen-like model.", "At a charge of −1, it has 3 In at 2.80 Å, where Te had 3 In at 2.85 Å, and lies 0.3 Å off the site.", "In HSE06 some of the charge is in a band at a charge of 0, so that state is left out.", "These further numbers aren't settled. A state at a charge of 0 isn't counted, since some of the charge is in a band. If it is counted, then by HSE06's own states, at 0 and −1, (0/−1) lies 0.16 eV above the valence-band top. The energy of so spread a hole depends on the cell. At its one k-point, the perfect crystal's highest filled level lies 0.19 eV below the valence-band top, and the hole gains up to 0.08 eV by exchange with itself."], "on_the_method": {"known_error": "Only two deep acceptors' levels were checked, which were 0.06 and 0.13 eV deeper than measured."}}, "run_times": {"this_property": ["Our DFT code, r²SCAN single point, 2 runs (4 atoms): 6 s (81 k-points) and 9 s (338 k-points) on 4 vCPUs (AMD EPYC).", "Our DFT code, r²SCAN single point with band energies, 2 runs (4 atoms, 196 k-points): 8 s (bands at 9 k-points) and 13 s (bands at 88 k-points) on 4 vCPUs (AMD EPYC).", "Our DFT code, HSE06 single point with band energies (4 atoms, 100 k-points, bands at 2 k-points): 32 s on 16 vCPUs (AMD EPYC).", "Our DFT code, r²SCAN single point with band energies (4 atoms, 196 k-points, bands at 4 k-points): 9 s on 4 vCPUs (Intel Xeon).", "Our DFT code, r²SCAN DFPT Γ-point phonons, permittivity and Born charges with their ground state (4 atoms, 338 k-points, further k-points of its own for the field's response): 52 s on 16 vCPUs (AMD EPYC).", "pydefect, finite-size charge corrections, 9 runs: 2 to 3 s each on 4 vCPUs (AMD EPYC), summing to 22 s.", "Its runs, timed or not, include those on the perfect crystal, and the semilocal search for the defect's structures."]}}